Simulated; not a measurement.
{"formula": "LaTi2Al20", "space_group": "Fd-3m", "property": "sound speeds, the Debye temperature, and rough estimates of the thermal conductivity", "method": {"name": "Christoffel's equation for sound, starting from the crystal as relaxed in vdW-DF-cx", "program": "VASP 6.6.1", "run_in": "vdW-DF-cx", "by_quantity": ["Debye temperature, longitudinal speed of sound, transverse speed of sound: vdW-DF-cx, from the elastic constants"], "in_general": "The elastic constants, from strained cells in the ground state's own method, give the speeds and the Debye temperature. Cahill's model gives the conductivity of a glass, and Slack's formula a rough one for the crystal, with no scattering calculated and the anharmonicity guessed from Poisson's ratio. In our test on 51 measured crystals, with r²SCAN's elastic constants, Slack's was typically off by a factor of 2.6, either way. The ground state's own program gives the stresses. Our own scripts fit the elastic constants to them, and apply the published formulas."}, "structure": {"origin_choice": 2, "cell": {"a": 14.692}, "sites": [["La", "8a", 0.125, 0.125, 0.125], ["Ti", "16d", 0.5, 0.5, 0.5], ["Al", "16c", 0, 0, 0], ["Al", "48f", 0.4866, 0.125, 0.125], ["Al", "96g", 0.059, 0.059, 0.3253]], "relaxed_in": "vdW-DF-cx", "starting_structure": "a measured one from the Crystallography Open Database"}, "values": {"longitudinal_sound_speed_of_a_polycrystal_in_km/s": 7.28, "shear_sound_speed_of_a_polycrystal_in_km/s": 4.42, "Debye_mean_of_the_sound_speeds_in_km/s": 4.88, "highest_sound_speed_in_any_direction_in_km/s": 7.45, "lowest_sound_speed_in_any_direction_in_km/s": 4.14, "acoustic_impedance_of_a_polycrystal_in_MRayl": 23.6, "Debye_temperature_from_the_elastic_constants_in_K": 563, "least_lattice_thermal_conductivity_at_300_K_by_Cahill's_model_in_W/(m_K)": 1.11, "lattice_thermal_conductivity_at_300_K_by_Slack's_formula_in_W/(m_K)": null}, "notes_on_the_results": {"notes": ["Sound, from the elastic constants by VASP's vdW-DF-cx: in a polycrystal 7.28 km/s lengthwise and 4.42 in shear, from a bulk modulus of 87.3 GPa, a shear modulus of 63.5 GPa and a density of 3.24 g/cm³. Its acoustic impedance is 23.6 MRayl.", "The three waves' speeds in km/s are 7.05, 4.63 and 4.63 along a. Over all directions they range from 4.14 to 7.45.", "Debye temperature: 563 K, from a mean speed of 4.88 km/s, which is over the single crystal's directions and weights the slowest waves most.", "Cahill's model gives 1.11 W/(m K) at 300 K for the conductivity that its lattice would have as a glass, which is roughly the least that it could have.", "In vdW-DF-cx it is a metal, whose electrons carry and scatter heat, so Slack's estimate is left out."]}, "run_times": {"this_calculation": ["The learned potential PET-OMat, finite-difference Hessian to precondition DFT's relaxation, 2 runs (46 atoms): 11 to 12 s each on 4 vCPUs (Intel Xeon).", "VASP, vdW-DF-cx relaxation in a fixed cell for the elastic constants, 2 runs (46 atoms, 6×6×6 k-mesh, 3 steps): 30 to 44 min each on 32 vCPUs.", "Together these used 40 vCPU-hours."]}}